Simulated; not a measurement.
{"formula": "Co3Sn2S2", "space_group": "R-3m", "property": "surface energy and work function", "of": {"face": "(0 0 0 1)", "terminations": ["Sn, with S at 0.69 Å beneath it as cut", "S, with Co3Sn at 1.48 Å beneath it as cut"]}, "method": {"name": "r²SCAN on a slab", "program": "dft", "known_error": "In our r²SCAN tests on four faces of Fe and Ni, work functions were 0.25 to 1.0 eV too low, and Fe's mean surface energy matched measurement; other magnets' are untested."}, "notes": ["Those differ slightly, which adds to the error of any difference between the runs, and can by itself fail a check.", "The slab was started in the crystal's magnetic order, and no other was tried at the face.", "The surface stress is rough: in our test on one face of a metal, it went from 0.8 to 1.9 N/m with the mesh and the thickness.", "The moments are sizes, for each element's outermost atoms, however deep those lie. Each is within a sphere whose radius is about 0.4 of its atom's shortest bond, so a change in that bond at the face changes the value by that alone.", "The slab's two sides differ, so its energy and stress are their means, and any pair of numbers is in the order of the terminations.", "The slab is bare and stoichiometric. A learned potential (PET-OMat) chose its cut and starting positions, from which r²SCAN relaxed it, with its middle held. A reconstruction may have been missed, and no other thickness was tried.", "The values leave out spin–orbit coupling.", "The remaining notes are on the crystal's structure and ground state.", "r²SCAN can give a metal moments that are too large, or that the real one lacks, and can choose the wrong order.", "r²SCAN puts the magnetic metals Cr, Fe and Co too low in energy beside many of their compounds, so this crystal's energy above the hull may be too high."], "caution": "The crystal's structure or ground state is in some doubt; see the notes after the results.", "structure": {"cell": {"a": 5.362, "c": 13.012}, "sites": [["Co", "9d", 0.5, 0, 0.5], ["Sn", "3a", 0, 0, 0], ["Sn", "3b", 0, 0, 0.5], ["S", "6c", 0, 0, 0.2805]], "relaxed_in": "r²SCAN", "starting_structure": "a measured one from the Crystallography Open Database", "slab": {"atoms": 21, "thickness_A": 13.0, "surface_cell": {"a": 5.36, "b": 5.36, "gamma": 120.0}}}, "values": {"mean_surface_energy_J_per_m2": 0.7, "work_function_eV": [4.65, 5.35], "mean_tensile_surface_stress_averaged_over_directions_N_per_m": 1.6, "outer_atoms_move_out_from_slab_middle_A": [{"Sn": -0.03}, {"S": 0.02}], "moment_within_spheres_of_topmost_atoms_μB": [{"Co": 0.47}, {"Co": 0.41}], "their_moment_within_spheres_in_the_crystal_μB": [{"Co": 0.44}, {"Co": 0.44}]}, "ground_state": {"method": "r²SCAN", "program": "dft", "energy_above_hull_meV_per_atom": 20, "magnetic_order": "ferromagnetic", "kind_of_order_is_decided_in_this_method": false}, "notes_on_the_results": {"notes": ["The cut breaks 12.1 Co–Sn (2.66 Å) and 8.0 Sn–S (2.86 Å) bonds per nm², besides 12.1 Sn–S (3.17 Å) contacts, for the two new faces together.", "Another cut of this face gives 0.64 J/m².", "The remaining notes are on the crystal's structure and ground state.", "The magnetic order is undecided, since the lowest states are too close to rank with confidence."]}, "run_times": {"this_property": ["The learned potential PET-OMat, first guess at the structure, which DFT may not use (7 atoms): 10 s on 4 vCPUs (AMD EPYC).", "The learned potential PET-OMat, screening and relaxations of candidate slabs, 3 runs (at most 96 atoms): from 51 s (1 face) to 3.1 min (12 faces) on 16 vCPUs (AMD EPYC), summing to 5.0 min.", "r²SCAN relaxation in a fixed cell, 3 runs (spin-polarised, cell with vacuum): from 26 s (21 atoms, 49 k-points, 4 steps) to 2.4 min (42 atoms, 28 k-points, 6 steps) on 16 vCPUs (AMD EPYC), summing to 4.5 min.", "r²SCAN single point, 7 runs (spin-polarised): from 26 s (21 atoms, 121 k-points, cell with vacuum) to 4.3 min (42 atoms, 66 k-points, cell with vacuum) on 16 vCPUs, summing to 13 min.", "r²SCAN single point (7 atoms, 1,815 k-points, spin-polarised): 94 s on 4 vCPUs (Intel Xeon Platinum 8488C).", "r²SCAN relaxation in a fixed cell, with its SCF unconverged (42 atoms, 28 k-points, spin-polarised, cell with vacuum): 16 min on 16 vCPUs (AMD EPYC).", "r²SCAN relaxation in a fixed cell (42 atoms, 28 k-points, spin-polarised, cell with vacuum, 5 steps): 5.5 min on one H100 GPU.", "r²SCAN relaxation in a fixed cell (21 atoms, 49 k-points, spin-polarised, cell with vacuum, 8 steps): 13 min on 16 vCPUs (AMD EPYC).", "r²SCAN single point, 2 runs (spin-polarised, cell with vacuum): 4.8 min (21 atoms, 121 k-points) and 45 min (42 atoms, 66 k-points) on 16 vCPUs.", "Together these used 27 vCPU-hours and 5.5 min of an H100.", "These runs were for 5 cuts of its faces together."]}}